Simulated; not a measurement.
{"formula": "Ca2Ni4InSn3", "space_group": "P-4m2", "property": "optical response and colour of a metal", "method": {"name": "r²SCAN", "program": "dft", "known_error": "In our tests on 21 metals, its reflectance near 633 nm missed the measured one by 4 percentage points in the median, but by 19 to 28 in copper, TiN and AuAl₂, and in an earlier test by 38 in VN."}, "notes": ["The spectrum is that of independent particles, without local fields or spin–orbit coupling. The free electrons' damping isn't calculated, but taken as 0.1 eV. The transitions between bands are smeared by 0.1 eV, and their lifetimes, which would smooth peaks and dips, are left out.", "A reflectance is a flat surface's at normal incidence, and the colour is that of its mirror reflection in daylight. They and ε are means over polarisations. The film is free-standing and has that mean ε, and the sunlight is AM1.5G. The sphere is far smaller than the wavelength, and a value for a range is a mean over photon energy.", "The lowest plasmon is taken as the first energy at which ε₁ rises through zero with an ε₂ under 2, or under 5 if that zero is sharp. The strongest peak of energy loss can lie far higher. Over 8 eV ε₁ often grazes zero, so the plasmon can be many eV wide, and another zero could have counted. Its energy hasn't been tested against measurement."], "structure": {"cell": {"a": 4.409, "c": 10.14}, "sites": [["Ca", "2g", 0, 0.5, 0.239], ["Ni", "1a", 0, 0, 0], ["Ni", "1b", 0.5, 0.5, 0], ["Ni", "2g", 0, 0.5, 0.6318], ["In", "1c", 0.5, 0.5, 0.5], ["Sn", "1d", 0, 0, 0.5], ["Sn", "2g", 0, 0.5, 0.8777]], "relaxed_in": "r²SCAN", "starting_structure": "a calculated one from the Alexandria database"}, "values": {"unscreened_plasma_energy_of_free_electrons_eV": 4.63, "least_unscreened_plasma_energy_over_polarisations_eV": 3.91, "polarisation_of_plasmon_and_onset": "across c", "lowest_plasmon_eV": 12.59, "interband_onset_eV": null, "reflectance_percent": {"450 nm": 43, "550 nm": 55, "633 nm": 61, "650 nm": 60}, "permittivity_at_633_nm": {"ε1": -6.8, "ε2": 14}, "interband_ε2": {"0.5 eV": 83, "0.75 eV": 38, "1 eV": 25, "1.25 eV": 18, "1.5 eV": 14, "2 eV": 12, "3 eV": 7.5, "5 eV": 6.3}, "plasmonic_quality_−ε1/ε2_at_633_nm": 0.5, "colour_CIELAB": {"L*": 79, "a*": 2, "b*": 11, "C*": 12}, "sunlight_absorbed_by_an_opaque_piece_percent": 37, "daylight_through_a_10_nm_film_percent": 38, "width_of_hyperbolic_range_eV": 0.0, "absorption_of_a_small_sphere_in_water_um2_per_um3": {"400 to 700 nm": 28, "700 to 1350 nm": 6.5}, "mean_interband_ε2_from_800_to_2500_nm": 30}, "ground_state": {"method": "r²SCAN", "program": "dft", "energy_above_hull_meV_per_atom": 32, "magnetic_order": "none"}, "notes_on_the_results": {"notes": ["The free electrons' plasma energy is 4.63 eV (5.0 across c and 3.9 along c). The plasmon is given for light polarised across c, where the crystal conducts best. That polarisation's ε₁ first rises through zero at 3.31 eV, but with an ε₂ of 6.8 that is too damped to count as a plasmon. The lowest zero that is sharp, or has little loss, is the plasmon at 12.59 eV.", "Up to 8 eV, the mean ε₂ of the transitions between bands has a local peak of 9.2 at 3.9 eV. For light polarised across c, the ε₂ of the transitions between bands is already over 1 at 0.3 eV, the lowest energy that is looked at, so no onset is given. A clear window, in which it stays under 1 just above the plasmon, is looked for only where the plasmon lies under 5 eV.", "At 633 nm, depending on the polarisation, it reflects 59% across c and 65% along c, a contrast of 6 points.", "Between 0.5 and 5 eV, a small sphere of it in water absorbs with its most prominent peak at 3.20 eV, where its cross-section for each volume is 40 μm² per μm³ and ε is −0.70 + 7.2i for the polarisation that absorbs most. By 5 eV that cross-section has risen further, to 73. The sphere's plasmon needs ε₁ near −3.5 and a small ε₂.", "From 5.32 eV to 5.84 eV, ε₁ is negative for one polarisation and positive for another, and that is the widest of several such stretches. But to count as hyperbolic it has to be larger in size than ε₂ in both, and no such range is 0.05 eV wide. Within that stretch it comes nearest at 5.49 eV, where ε is −1.3 + 6.1i across c and 1.1 + 5.1i along c."]}, "run_times": {"this_property": ["r²SCAN single point with independent-particle optics (10 atoms, 294 k-points, 147-point k-mesh for the optics, 165 bands, k·p interpolation between the k-points): 2.6 min on 4 vCPUs (AMD EPYC)."]}}